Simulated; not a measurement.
{"formula": "YRhAu2", "space_group": "P4/mmm", "property": "relaxed structure and formation energy", "method": {"name": "r²SCAN", "program": "our DFT code", "known_error": "On alloys and other crystals with few anions or none in our tests, it missed measured formation enthalpies by 0.05 eV per atom and volumes by 1.5% on average. Its competing phases and elements may have used one too. Put on one zero, their energies agreed within 0.13 meV per atom in nine of ten, but about one magnetic run in fifty ended in another state."}, "notes": ["A learned potential took the relaxation's first steps, and DFT finished it. No distortion of lower symmetry was looked for, except any that an order of spins or orbitals brings, so the crystal may be unstable against one.", "The values with spin–orbit coupling rest on a further run, with no atom moved. All the others leave it out. In our tests on six compounds, our DFT code and VASP differed by 0.01 eV per atom on average in the coupling's effect on the formation energy.", "The hull is built from a list of measured and predicted phases of these elements, in the same method. Most of those were relaxed by a learned potential and then loosely by DFT, which in a few left the potential's cell as it was.", "In our tests the cohesive energies of 22 transition metals missed by 0.4 eV per atom on average, and a compound carries its elements' errors in proportion.", "The states at the Fermi level are averaged over about 0.1 eV.", "The formation energy is relative to hcp Y (ferromagnetic in r²SCAN, unlike the real metal; the moments lower that metal by about 40 meV per Y atom), fcc Rh and fcc Au.", "Our list of phases has no other structure of this formula, so none was compared."], "values": {"formation_energy_eV_per_atom": -0.715, "energy_above_hull_meV_per_atom": 0, "cohesive_energy_eV_per_atom": 4.82, "band_gap_eV": 0.0, "states_at_fermi_level_per_eV_per_atom": 0.14, "unenhanced_sommerfeld_coefficient_mJ_per_K2_per_mol_of_atoms": 0.33, "density_g_per_cm3": 13.43, "volume_Å3_per_atom": 18.11, "magnetic_order": "none", "formation_energy_with_spin_orbit_eV_per_atom": -0.732, "band_gap_with_spin_orbit_eV": 0.0, "states_at_fermi_level_with_spin_orbit_per_eV_per_atom": 0.14, "dimensions_of_bonding": 3, "is_polar": false, "nearest_neighbours_Å": {"Au–Au": 2.89, "Y–Rh": 2.89}, "neighbours": {"Y": "4 Rh at 2.89 Å and 8 Au at 2.98 Å [cuboctahedron]", "Rh": "4 Y at 2.89 Å and 8 Au at 2.98 Å [cuboctahedron]", "Au": "4 Au at 2.89 Å, 4 Y at 2.98 Å and 4 Rh at 2.98 Å [cuboctahedron]"}, "lowest_mixture_of_other_formulas": [{"formula": "YAu3", "space_group": "Pmmn", "share_of_atoms": 0.667, "formation_energy_eV_per_atom": -0.759, "structure_is_from": "the Materials Project"}, {"formula": "YRh3", "space_group": "P6_3/mmc", "share_of_atoms": 0.333, "formation_energy_eV_per_atom": -0.598, "structure_is_from": "the Materials Project"}], "energy_above_that_mixture_meV_per_atom": -10}, "structure": {"cell": {"a": 4.081, "c": 4.349}, "sites": [["Y", "1a", 0, 0, 0], ["Rh", "1c", 0.5, 0.5, 0], ["Au", "2e", 0, 0.5, 0.5]], "relaxed_in": "r²SCAN", "before_relaxation": {"source": "a calculated one from the Alexandria database", "space_group": "P4/mmm", "cell": {"a": 4.12, "c": 4.392}, "sites": [["Y", "1a", 0, 0, 0], ["Rh", "1c", 0.5, 0.5, 0], ["Au", "2e", 0, 0.5, 0.5]]}}, "notes_on_the_results": {"notes": ["No lower state came from starting with parallel spins.", "Its electrons could fill whole bands, but these overlap the next by at least 1.87 eV."]}, "run_times": {"relaxation_and_ground_state": ["The learned potential PET-MAD, first guess at the structure, which DFT may not use (4 atoms): 15 s on 4 vCPUs (AMD EPYC).", "Our DFT code, r²SCAN single point, 4 runs (4 atoms): from 4 s (432 k-points, light settings) to 6 s (432 k-points, spin-polarised, light settings) on 4 vCPUs (AMD EPYC), summing to 21 s.", "Our DFT code, r²SCAN relaxation (4 atoms, 500 k-points, 6 steps): 6 s on 4 vCPUs (AMD EPYC).", "Our DFT code, r²SCAN relaxation (4 atoms, 2,816 k-points, 5 steps): 8 s on 16 vCPUs (AMD EPYC).", "Our DFT code, r²SCAN single point with band energies (4 atoms, 588 k-points, bands at 283 k-points): 8 s on 4 vCPUs (AMD EPYC).", "Our DFT code, r²SCAN single point with density of states (4 atoms, 2,000 k-points): 10 s on 4 vCPUs (AMD EPYC).", "Our DFT code, r²SCAN+SOC single point with density of states (4 atoms, 2,000 k-points): 16 s on 16 vCPUs (AMD EPYC).", "Together these used 10 vCPU-minutes."]}}